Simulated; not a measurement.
{"step": "CH2CHCHCHCHCHCC* → CHCHCHCC* + CH2CHCH*", "face": "Cu(111)", "about": "Part of a network of reactions for the thermal atomic layer deposition of Cu on itself. The slab was cut from the crystal at rev-vdW-DF2's lattice (a = 3.608 Å), and is 6.2 Å thick, with its lowest 50% of atoms held. In rev-vdW-DF2's tests of this slab with Cl, CO and an adatom, a finer k-mesh than the energies' moved an energy of adsorption by up to 0.02 eV (1.4%), a wider cell (where the site was the same) by 0.03 eV (2.2%), and more held layers by 0.04 eV (3.0%), where the percentages are of those energies' mean size.", "method": "Plane-wave PAW DFT in our DFT code. rev-vdW-DF2 made the structures and vibrations, from starts that learned potentials proposed, and r²SCAN+rVV10, optB88-vdW and RPBE are single points on those structures. optB88-vdW is close kin to rev-vdW-DF2, so their agreement shows little, and RPBE has no dispersion, so it binds large fragments too weakly. A star marks what is adsorbed. Each fragment is alone in its cell on a clean face, where a film that grows is crowded and rough. Energies are electronic, with no zero-point energy unless they say so. The slab is Cu64, with its lowest 32 atoms held, in a cell of 0.90 nm² by 22.5 Å, with a dipole correction. Its k-mesh is 2×2 shifted for structures and 4×4 shifted for energies, which are extrapolated from a Gaussian smearing of 0.2 eV. Each energy had a search for lower electronic states. rev-vdW-DF2's also tested for a magnet, and the other methods have spin only where it found one. Wavenumbers are with the slab held still, so by the reduced mass the stretch of a bond to one of its atoms is too low, by up to about half where that atom is much the lighter. Reactants and products are each at their lowest found, and apart, from runs that aren't among those timed here. Atoms count as bonded within 1.22 times the sum of their covalent radii plus 0.1 Å, and hollows of different stacking aren't told apart.", "search": "The learned potential PET-MAD began 18 scans and 40 guesses with the bonds half made, and refined the lowest, which it also tried at 24 other places. Another learned potential climbed from 32 copies of the lowest tops. DFT tried 4 of the lowest paths, and a lower one may exist. Moves between sites and conformers are taken to be faster than the step. One calculator jumped between all these structures, which is the likely cause of any warning on its trajectory's energy.", "known_errors": ["Against 15 barriers of small molecules on Ru, Rh, Ir and NiAl, derived from measurements (three are those of functionals that match molecular beams, one of them RPBE), the mean absolute error was 0.41 eV (46% of the mean size) in rev-vdW-DF2, 0.50 (55%) in r²SCAN+rVV10, 0.35 (39%) in optB88-vdW and 0.16 (18%) in RPBE. On average rev-vdW-DF2 put the 7 from the gas 0.56 eV (77%) too low, the 5 splittings on the surface 0.29 eV (31%) too low and the 3 recombinations 0.28 eV (22%) too high. In rev-vdW-DF2, 29 differences between them of over 0.2 eV (0.87 on average) were 58% off, and 86% had the right sign. So rev-vdW-DF2 missed our pass mark (0.2 eV and 25%, with differences under 50% off and 85% right in sign). RPBE met it. Trends between faces are barely tested. No measured case had a halogen, a precursor or a large ligand, or was on Mo or a silicide.", "A random 162 steps were searched again on PET-MAD alone, about three times as hard and from another seed. In rev-vdW-DF2 its top was over 0.1 eV lower (about 14% of a typical barrier) in 24, and that much higher in 11. Only 10 of the lower ones were converged saddles that lead to the products, and those were at most 0.5 eV lower.", "As a test of the program alone, VASP made r²SCAN+rVV10 single points on the same structures for 1099 steps of smaller fragments without spin. Its barriers differed from our DFT code's by a mean 0.004 eV (0.6% of their mean size), and by at most 0.03."], "outcome": "The top is a saddle that was converged on DFT's forces, with a negative curvature along its mode. DFT relaxations from its two sides gave the structures before and after it. Those could stop at 0.05 eV/Å, so either may be a shelf and no true minimum.", "top_above_the_reactants_eV": {"rev-vdW-DF2": 1.67, "r²SCAN+rVV10": 1.51, "optB88-vdW": 1.8, "RPBE": 1.91, "range": "0.40 eV, 23% of their mean size (0.29 eV without RPBE)"}, "reaction_energy_eV": {"rev-vdW-DF2": 1.4, "r²SCAN+rVV10": 1.12, "optB88-vdW": 1.54, "RPBE": 1.48, "range": "0.42 eV, 30% of their mean size (0.42 eV without RPBE)", "signs": "agree"}, "rates": {"about": "By transition-state theory, at kT/h over the highest in free energy of the top and the two sides, with no tunnelling, diffusion or count of equivalent paths. Where two fragments meet, a constant is per site, and is to be multiplied by both coverages. The adsorbate's atoms vibrate harmonically on a rigid slab, with imaginary modes and those under 50 cm⁻¹ raised to that, which understates the entropy of what is loosely bound.", "°C": [200, 300, 400], "forward": {"rev-vdW-DF2_zero_point_change_to_the_top_eV": -0.11, "rev-vdW-DF2_prefactor_over_the_top_at_300_°C_per_s": "1.6e+12", "log10_rate_constant_per_s": {"rev-vdW-DF2": [-4.5, -1.5, 0.5], "r²SCAN+rVV10": [-2.8, -0.1, 1.8], "optB88-vdW": [-5.8, -2.6, -0.4], "RPBE": [-7.0, -3.6, -1.2], "range": [4.2, 3.5, 3.0], "range_without_RPBE": [3.0, 2.5, 2.2]}}, "backward": {"rev-vdW-DF2_zero_point_change_to_the_top_eV": 0.03, "rev-vdW-DF2_prefactor_over_the_top_at_300_°C_per_s": "4.3e+12", "log10_rate_constant_per_s": {"rev-vdW-DF2": [9.4, 10.0, 10.4], "r²SCAN+rVV10": [8.2, 9.0, 9.5], "optB88-vdW": [9.6, 10.1, 10.5], "RPBE": [7.8, 8.6, 9.2], "range": [1.8, 1.5, 1.3], "range_without_RPBE": [1.4, 1.1, 1.0]}}}, "in_rev-vdW-DF2": {"apart": {"CH2CHCHCHCHCHCC*": "C to 3 Cu; C to 1 Cu (×3)", "CH2CHCH*": "C to 3 Cu; C to 1 Cu (×2)", "CHCHCHCC*": "C to 3 Cu (×2); C to 1 Cu"}, "along_the_path": {"before": {"eV_against_the_top_on_the_structures_mesh": -1.49, "parting_C7–C9_Å": 1.4, "bonded": "C to 3 Cu; C to 1 Cu"}, "top": {"eV_against_the_top_on_the_structures_mesh": 0.0, "parting_C7–C9_Å": 2.18, "bonded": "C to 3 Cu; C to 1 Cu (×3); C to 2 Cu (×2)"}, "after": {"eV_against_the_top_on_the_structures_mesh": -0.16, "parting_C7–C9_Å": 2.9, "bonded": "C to 3 Cu (×2); C to 1 Cu (×3); C to 2 Cu"}}, "at_the_top": {"bonds_to_the_slab_Å": {"C1–Cu(s)": [1.98, 1.98, 2.06], "C2–Cu(s)": [2.22], "C7–Cu(s)": [2.02, 2.15], "C9–Cu(s)": [1.99, 2.17], "C11–Cu(s)": [2.17], "C13–Cu(s)": [2.26]}, "own_bonds_Å": {"C1–C2": 1.28, "C2–C3": 1.38, "C3–C5": 1.39, "C5–C7": 1.43, "C9–C11": 1.42, "C11–C13": 1.42}, "bader_charge_e": -1.25, "bader_charges_e": {"C1": -0.33, "C2": -0.36, "C3": 0.04, "C5": 0.01, "C7": -0.29, "C9": -0.31, "C11": -0.08, "C13": -0.19}, "work_function_eV": {"clean": 5.02, "with_it": 3.97}, "d_band_centre_of_the_bonded_atoms_when_clean_eV": -2.44, "largest_move_of_a_slab_atom_Å": 0.19, "wavenumbers_cm-1": "274i 84 97 138 148 203 211 220 247 307 330 358 381 409 442 494 531 662 707 725 773 797 867 895 927 932 981 1030 1084 1179 1190 1210 1228 1359 1384 1421 1453 1820 2904 2919 2965 3009 3011 3036 3083", "structure_Å": "C1 0.00 0.00 1.35; C2 -0.88 0.48 2.14; C3 -1.74 0.86 3.15; H4 -1.47 0.56 4.17; C5 -2.94 1.55 2.97; H6 -3.54 1.66 3.89; C7 -3.49 2.14 1.80; H8 -4.47 2.59 2.05; C9 -2.79 4.20 1.65; H10 -3.67 4.59 2.18; C11 -1.55 4.63 2.19; H12 -1.56 5.52 2.84; C13 -0.30 3.99 2.00; H14 -0.31 2.88 1.98; H15 0.57 4.41 2.50; Cu(s) 0.02 -1.50 0.06; Cu(s) -1.33 0.79 -0.02; Cu(s) 1.31 0.75 0.07; Cu(s) -2.66 2.92 0.14; Cu(s) -3.88 0.78 0.18; Cu(s) -3.82 5.17 0.01; Cu(s) -1.27 5.21 0.12; Cu(s) 0.03 3.03 -0.02"}}, "run_times": ["a search for a fragment's poses with the learned potential PET-MAD (79 atoms): 617 s on 16 vCPUs (Intel Xeon).", "a search for a step's saddles with the learned potential PET-MAD (79 atoms): 1,447 s on 16 vCPUs (AMD EPYC).", "rev-vdW-DF2 search for a saddle and its ends in our DFT code, with the learned potential PET-MAD choosing the steps, 2 runs (79 atoms): 552 to 2,015 s each on 16 vCPUs (Intel Xeon).", "rev-vdW-DF2 relaxation of a slab in our DFT code (64 atoms): 33 s on 16 vCPUs (AMD EPYC).", "rev-vdW-DF2 single point on a slab in our DFT code, with a search for lower electronic states, 3 runs (64 to 79 atoms): 61 to 620 s each on 16 vCPUs (AMD EPYC, Intel Xeon).", "r²SCAN+rVV10 single point on a slab in our DFT code, with a search for lower electronic states, 2 runs (64 to 79 atoms): 156 to 165 s each on 16 vCPUs (AMD EPYC).", "optB88-vdW single point on a slab in our DFT code, with a search for lower electronic states, 2 runs (64 to 79 atoms): 51 to 63 s each on 16 vCPUs (AMD EPYC).", "RPBE single point on a slab in our DFT code, with a search for lower electronic states, 2 runs (64 to 79 atoms): 42 to 189 s each on 16 vCPUs (AMD EPYC, Intel Xeon).", "searches for saddles and their ends with a learned potential, and not DFT (79 atoms): 21 s on one shared H100.", "rev-vdW-DF2 force constants of an adsorbate by finite differences in our DFT code, 3 runs (79 atoms): 495 to 729 s each on 16 vCPUs (Intel Xeon)."]}